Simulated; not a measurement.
{"formula": "SrGe3S4", "space_group": "Pm", "property": "electric field gradients and quadrupole couplings", "method": {"name": "r²SCAN", "program": "dft", "known_error": "In our tests on 74 crystals, 83 quadrupole couplings of various elements lay typically 10% from the measured ones, and within 25% four times in five, though small ones can be far off."}, "notes": ["The gradients are for atoms at rest. Vzz is the tensor's principal value of largest size. A coupling is the size of eQVzz/h, for the isotope's tabulated quadrupole moment Q (Stone, IAEA, INDC(NDS)-0833, 2021). A site's number counts its element's sites in the structure's order."], "values": {"sites": {"Sr": {"Vzz_1e21_V_per_m2": -5.04, "asymmetry": 0.53, "isotope": "87Sr", "quadrupole_coupling_size_MHz": 37.2, "highest_NQR_line_MHz": 6.06}, "Ge1": {"Vzz_1e21_V_per_m2": -6.34, "asymmetry": 0.63, "isotope": "73Ge", "quadrupole_coupling_size_MHz": 30.0, "highest_NQR_line_MHz": 4.84}, "Ge2": {"Vzz_1e21_V_per_m2": -11.4, "asymmetry": 0.04, "isotope": "73Ge", "quadrupole_coupling_size_MHz": 53.8, "highest_NQR_line_MHz": 8.97}, "Ge3": {"Vzz_1e21_V_per_m2": -11.7, "asymmetry": 0.23, "isotope": "73Ge", "quadrupole_coupling_size_MHz": 55.3, "highest_NQR_line_MHz": 9.17}, "S1": {"Vzz_1e21_V_per_m2": -11.5, "asymmetry": 0.59, "Vzz_axis": "along c", "isotope": "33S", "quadrupole_coupling_size_MHz": 19.3, "highest_NQR_line_MHz": 10.2}, "S2": {"Vzz_1e21_V_per_m2": -7.35, "asymmetry": 0.21, "Vzz_axis": "at 72° to its shortest bond (to Ge)", "isotope": "33S", "quadrupole_coupling_size_MHz": 12.3, "highest_NQR_line_MHz": 6.21}, "S3": {"Vzz_1e21_V_per_m2": 10.6, "asymmetry": 0.34, "Vzz_axis": "along c (towards a neighbouring Ge)", "isotope": "33S", "quadrupole_coupling_size_MHz": 17.8, "highest_NQR_line_MHz": 9.07}, "S4": {"Vzz_1e21_V_per_m2": -8.83, "asymmetry": 0.23, "Vzz_axis": "at 74° to its shortest bond (to Ge)", "isotope": "33S", "quadrupole_coupling_size_MHz": 14.8, "highest_NQR_line_MHz": 7.47}}}, "structure": {"cell": {"a": 4.3, "b": 3.817, "c": 10.921, "beta": 91.49}, "sites": [["Sr", "1a", 0, 0, 0], ["Ge", "1a", 0.1774, 0, 0.5161], ["Ge", "1b", 0.5338, 0.5, 0.7159], ["Ge", "1b", 0.7737, 0.5, 0.2359], ["S", "1a", 0.4273, 0, 0.2316], ["S", "1a", 0.9023, 0, 0.7154], ["S", "1b", 0.4946, 0.5, 0.9287], ["S", "1b", 0.8477, 0.5, 0.4481]], "relaxed_in": "r²SCAN", "starting_structure": "a calculated one from the Open Quantum Materials Database"}, "ground_state": {"method": "r²SCAN", "program": "dft", "energy_above_hull_meV_per_atom": 103, "magnetic_order": "none"}, "notes_on_the_results": {"notes": ["By Löwdin's projections, S1's p orbital along the axis of Vzz holds 1.73 electrons, and the two across it 1.41 each on average; S3's p orbital along the axis of Vzz holds 1.37 electrons, and the two across it 1.67 each on average; S4's p orbital along the axis of Vzz holds 1.66 electrons, and the two across it 1.39 each on average. These counts move charge from anions to cations, so they compare only between sites with like neighbours, and to about 0.03 electron. In our tests such counts followed large changes of a gradient, but not always those of about 10%.", "The remaining notes are on the crystal's structure and ground state.", "At its size, the gap in r²SCAN is typically 20 to 40% too narrow, by our tests, and can be under half the real one."]}, "run_times": {"this_property": ["r²SCAN single point with electric field gradients (8 atoms, 224 k-points): 18 s on 4 vCPUs (AMD EPYC).", "r²SCAN single point (8 atoms, 224 k-points): 27 s on 4 vCPUs (AMD EPYC).", "Together these used 3.0 vCPU-minutes."]}}